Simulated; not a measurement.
{"formula": "BaRh2Ge4S6", "space_group": "Pbca", "property": "point defect", "of": {"defect": "Se on S's site", "site": ["S", "8c", 0.1258, 0.2233, 0.8813]}, "method": {"name": "HSE06 supercell at one k-point, with the atoms held where r²SCAN left them after a search in PBEsol, and corrected for its size", "program": "VASP 6.6.1, with our DFT code for the band gap and the permittivities, and pydefect 0.10.1 for the correction"}, "notes": ["VASP then ran HSE06 on one of the defect's structures and on the perfect cell, with the atoms held. Those are the states that were stable in r²SCAN or might become so, and the hybrid hasn't tested any other charge. The valence-band top is the perfect cell's highest level, moved by r²SCAN's step from its k-point to the true top, and the gap of 2.1 eV is HSE06's by our DFT code.", "An electron that might trap itself beside it wasn't sought. Only the nearest neighbours are listed, so longer bonds may be left out.", "The remaining notes are on the crystal's structure and ground state.", "The gap in r²SCAN is typically 20 to 30% too narrow, by our tests."], "structure": {"cell": {"a": 5.93, "b": 29.333, "c": 5.989}, "sites": [["Ba", "4a", 0, 0, 0], ["Rh", "8c", 0.0126, 0.2005, 0.4953], ["Ge", "8c", 0.0815, 0.6234, 0.9187], ["Ge", "8c", 0.1101, 0.6841, 0.3799], ["S", "8c", 0.0041, 0.5516, 0.0044], ["S", "8c", 0.0119, 0.1135, 0.9625], ["S", "8c", 0.1258, 0.2233, 0.8813]], "relaxed_in": "r²SCAN", "starting_structure": "a measured one from the Crystallography Open Database"}, "values": {"host_band_gap_eV": 2.06, "stable_charges": [0], "transition_levels": []}, "ground_state": {"method": "r²SCAN", "program": "our DFT code", "energy_above_hull_meV_per_atom": 13, "magnetic_order": "none"}, "notes_on_the_results": {"notes": ["Charges from +2 to −2 were calculated, in a supercell of 104 atoms whose images lie 8.4 Å apart. There, at one mean-value k-point, away from Γ, VASP relaxed 17 defect structures with PBEsol, and then, with r²SCAN, the best at each charge that the defect held. A relaxation stops, often at its first step in the second functional, once it is predicted to gain under 4 meV more in the first or 8 meV in the second, and that gain is counted. One that runs out of steps may have up to 50 meV left. The size correction (after Kumagai and Oba) uses a static permittivity of 16.2 to 18.6 by axis. Of three sites it is on the one that is lowest at a charge of 0, by 0.00 and 0.03 eV in PBEsol. Its other charges were started only there, and on another site its levels may differ.", "The defect is neutral at every Fermi level, with no level found in the gap. No positive state was found to be stable in the gap. No negative state was found to be stable in the gap.", "Counting from the valence-band top, the study from r²SCAN's energies, in the same gap, has no level in the gap.", "At a charge of 0, it has 1 Ge at 2.41 Å and 3 Rh at 2.49 to 2.54 Å, where S had 1 Ge at 2.31 Å and 3 Rh at 2.43 to 2.50 Å."], "on_the_method": {"known_error": "This sort of defect wasn't checked systematically, but donors' levels deeper than 0.1 eV were 0.3 eV from measured ones on average, and anion vacancies' 0.5 eV."}}, "run_times": {"this_property": ["Our DFT code, r²SCAN single point (52 atoms, 18 k-points): 15 s on 16 vCPUs (AMD EPYC).", "Our DFT code, HSE06 single point with band energies (52 atoms, 9 k-points, bands at 2 k-points): 5.7 min on 32 vCPUs (AMD EPYC).", "Our DFT code, r²SCAN single point with band energies (52 atoms, 25 k-points, bands at 4 k-points): 20 s on 16 vCPUs (AMD EPYC).", "Our DFT code, r²SCAN DFPT Γ-point phonons, permittivity and Born charges with their ground state (52 atoms, 25 k-points, further k-points of its own for the field's response): 12 min on 16 vCPUs (AMD EPYC).", "pydefect, finite-size charge corrections, 12 runs: 3 to 4 s each on 4 vCPUs (AMD EPYC), summing to 39 s.", "Its runs, timed or not, include those on the perfect crystal, and the semilocal search for the defect's structures."]}}